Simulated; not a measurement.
{"subject": "A step of wet etching: the Si–Ge bond of SiH₂(GeH₃)–GeH₃, attacked in water by F⁻, with 6 further water molecules", "context": "The cluster is a free molecule that stands for one site of SiGe, with no lattice to hold it. The etchant is met in ammonium fluoride and buffered HF. Clusters and etchants are crossed systematically, so this needn't be a workable etch, and one step's rate isn't a film's etch rate.", "cluster_smiles": "[GeH3][SiH2:1][GeH3:2]", "etchant_smiles": "[F-:3]", "numbered_atoms": "1 is the centre, 2 leaves it, and 3 or an atom like it attacks. Protons on N, O, S and halogens are free to move, so the names are of the starting forms.", "total_charge": -1, "method": {"search": "A learned potential (OrbMol-v2), with a correction for the solvent that we fitted to DFT, searched at random for the complexes, intermediates and saddles, with protons passing directly or by way of the other molecules. It kept only paths on which the named etchant breaks the named bond, though a water may bind the centre too, and which leave the cluster's other bonds whole. So an attack by another of the molecules, on another bond or on a capping group may be faster. Most of that search ran on a quicker network that we taught to copy the potential, which then refined the lowest. All structures are closed shells, so no path by way of radicals, or of the solid's own electrons and holes, was searched.", "structures_and_vibrations": "B3LYP-D4 in PySCF, in a C-PCM continuum of water with SMD's radii (but at least 2 Å for metals), then converged the lowest candidates, followed each saddle downhill to both its ends by relaxations in short steps, and gave the vibrations, by differences of its forces. Its basis is def2-SVP on H to F, and def2-TZVP on heavier atoms without the main groups' f functions, with diffuse functions on N, chalcogens and halogens. Every structure, vibration and energy here is from DFT or beyond. ", "energies": "Final energies are single points by PySCF, in the def2-TZVPD basis with density fitting, in SMD's continuum of water at 25 °C, with SMD18's radii for Br and I and at least 2 Å for each metal. Elements past Kr have def2's scalar-relativistic core potentials, and there is no other relativity, no spin–orbit coupling and no counterpoise correction. The second continuum is C-PCM, with 1.2 times the van der Waals radii (1.32 Å for H, and at least 2.4 Å for metals) and no surface tensions. The values in a vacuum are on the same structures. There most ions with two or more negative charges don't bind their last electrons, which only the basis holds in. CCSD(T) is a composite estimate of its basis limit in a vacuum, with ωB97M-V's solvation energy added: Hartree–Fock in quadruple zeta, MP2's correlation extrapolated from triple and quadruple zeta (both by PySCF), and Psi4's DLPNO-CCSD(T) less its local MP2 in triple zeta, with its normal cut-offs, but for a tight one on pairs and looser ones on triples. The bases are jun-cc-pV(n+d)Z for H, B to F and Al to Cl, cc-pwCVnZ for the d block, and aug-cc-pwCVnZ less its highest diffuse shell for the heavier p block, with core potentials from Cu on. The d block's outer cores and the heavier p block's d shells are correlated, and other cores are frozen. On 14 small reactions of ours, the local approximation was 0.014 eV (0.6% of their mean size) from canonical CCSD(T) on average, and at most 0.04 eV (3%), and bound every complex a little too weakly.", "charges_and_bond_orders": "Charges, Wiberg's bond orders (both in intrinsic atomic orbitals) and frontier levels are ωB97M-V's in SMD. Atoms are numbered by their lines in that point's own structure, and angles are in degrees.", "free_energies": "A free energy adds to each method's energy the zero-point and thermal terms of a rigid rotor and harmonic oscillator, with Grimme's free-rotor entropy for soft modes, at 1 mol/L. Each state is the lowest arrangement that was found for it, with no symmetry number or entropy of conformers, so values are for one bond. Changes of conformer and of hydrogen bonds, the moves of protons away from an intermediate's centre or within the reactants' and products' complexes, and a metal's uptake of water are all taken to be fast.", "barriers_and_rates": "The barrier is the largest rise in free energy along the path, from the separate reactants, their complex, or any intermediate that is reached before that rise's top. B3LYP-D4, with estimated thermal terms, judges which minima off the path are so reached. But where such a minimum seemed deep enough to raise the barrier, and its way in lay within about 30 kJ/mol of that top, ωB97M-V at 25 °C settles it for all methods. Every method's barrier is along the path that is lowest by ωB97M-V, which needn't be its own lowest. Rates are Eyring's, with no tunnelling or recrossing. The continuum is that of pure water at 25 °C at every temperature, which is a rough stand-in for a hot or concentrated bath, and its own entropy is counted in the energy. Bringing molecules together costs a gas's entropy here, so a barrier from the separate reactants probably grows too fast with temperature, by roughly 15 kJ/mol in 100 K, and these rates give no reliable activation energy."}, "known_errors": "These calculations missed their check against measurements, in every method. On 31 measured rates of molecules in water, ωB97M-V's barriers are 13 kJ/mol (17%) off on average, which is over a hundredfold in rate. It orders 49 of 53 clearly different pairs of molecules' rates rightly, but its differences are about as far off as the measured ones are large. Against 19 etch rates of Si, Ge and their compounds, each taken as one site's barrier, it's 27 kJ/mol (30%) off, and orders only 16 of 21 clear pairs rightly, so it doesn't predict selectivities. Its 22 activation energies are 30 kJ/mol (51%) too low on average. No molecule tested an oxidation, fluoride's attack on Si, or any bond of Si or Ge but Si–O, and nothing tested HfO₂, ZrO₂, a low-k film or any III–V compound but AlN. For bonds of Ge, ωB97M-V rightly makes SiGe slower than Si in TMAH, but with a barrier 40 kJ/mol (46%) too high. That of Ge in H₂O₂ is 57 (83%) too high, which wrongly makes it slower than Si there, though it really etches far faster. In our own tests, three new searches in place of the one, with an earlier and less thorough way of following them up, moved 102 barriers by 4 kJ/mol (6%) on average, 13 of them by over 10, and by at most 26. Converging and vibrating the structures again in a triple-zeta basis on every atom moved 21 smaller cases' barriers by 1.2 kJ/mol (1.4%) on average, and by at most 4. The forces leave out the grid's response. Adding it, on a finer grid, moved 34 structures' free energies by 0.3 kJ/mol on average (0.4% of a typical barrier), and by at most 3.", "separate_reactants": {"about": "The zero of every level is the cluster alone at 1 mol/L, and the etchant together with its waters at 1 mol/L, each in the continuum. The etchant's waters are arranged as in a further search, for forms with fewer hydrogen bonds, whose softer vibrations lower the free energy. ", "cluster": {"centre": "Si2", "centre's_charge": 0.28, "centre's_neighbours": [{"atoms": "Si2–Ge3", "group": "GeH₃, which leaves", "length_ang": 2.39, "bond_order": 1.0, "charge": 0.23}, {"atoms": "Si2–Ge1", "group": "GeH₃", "length_ang": 2.391, "bond_order": 1.0, "charge": 0.23, "angle_from_the_leaving_atom": 111}, {"atoms": "Si2–H7", "group": "H", "length_ang": 1.488, "bond_order": 0.96, "charge": -0.12, "angle_from_the_leaving_atom": 110}, {"atoms": "Si2–H8", "group": "H", "length_ang": 1.488, "bond_order": 0.96, "charge": -0.12, "angle_from_the_leaving_atom": 109}], "highest_filled_eV": -9.557, "lowest_empty_eV": 1.316}, "etchant_with_its_waters": {"molecules": "F⁻ + 6 H₂O", "highest_filled_eV": -11.14, "imaginary_modes_counted_as_real_per_cm": ["4i"]}}, "mechanism": "associative: the centre takes a new group, and the bond breaks afterwards", "lowest_path_found": [{"point": "the reactants' complex", "molecules": "Ge₂SiH₈ + F⁻ + 6 H₂O", "free_energy_at_25_C_kJ_per_mol": {"ωB97M-V": 31.8, "PBE0-D3(BJ)": 28.5, "r²SCAN-D4": 30.6, "LC-ωPBE-D3(BJ)": 31.4, "ωB97M-V in C-PCM": 40.8}, "energy_without_thermal_terms_by_ωB97M-V_kJ_per_mol": -32.9, "centre": "Si2", "centre's_charge": 0.28, "centre's_neighbours": [{"atoms": "Si2–Ge3", "group": "GeH₃, which leaves", "length_ang": 2.388, "bond_order": 1.0, "charge": 0.23}, {"atoms": "Si2–Ge1", "group": "GeH₃", "length_ang": 2.39, "bond_order": 1.0, "charge": 0.23, "angle_from_the_leaving_atom": 110}, {"atoms": "Si2–H14", "group": "H", "length_ang": 1.488, "bond_order": 0.96, "charge": -0.11, "angle_from_the_leaving_atom": 110}, {"atoms": "Si2–H15", "group": "H", "length_ang": 1.483, "bond_order": 0.96, "charge": -0.12, "angle_from_the_leaving_atom": 110}], "imaginary_modes_counted_as_real_per_cm": ["43i"]}, {"point": "saddle 1", "what": "Between the two ends of its descents, Si2–F4 forms.", "unstable_mode_per_cm": "109i", "that_mode_mostly_changes": ["Si2–F4"], "free_energy_at_25_C_kJ_per_mol": {"ωB97M-V": 65.8, "PBE0-D3(BJ)": 65.2, "r²SCAN-D4": 64.0, "LC-ωPBE-D3(BJ)": 73.1, "ωB97M-V in C-PCM": 55.1}, "energy_without_thermal_terms_by_ωB97M-V_kJ_per_mol": -11.3, "centre": "Si2", "centre's_charge": 0.46, "centre's_neighbours": [{"atoms": "Si2–Ge3", "group": "GeH₃, which leaves", "length_ang": 2.387, "bond_order": 0.98, "charge": 0.2}, {"atoms": "Si2–Ge1", "group": "GeH₃", "length_ang": 2.463, "bond_order": 0.86, "charge": 0.09, "angle_from_the_leaving_atom": 97}, {"atoms": "Si2–F4", "group": "F", "length_ang": 2.142, "bond_order": 0.18, "charge": -0.68, "hydrogen_bonds_accepted": 2, "angle_from_the_leaving_atom": 86}, {"atoms": "Si2–H14", "group": "H", "length_ang": 1.479, "bond_order": 0.93, "charge": -0.14, "angle_from_the_leaving_atom": 120}, {"atoms": "Si2–H15", "group": "H", "length_ang": 1.483, "bond_order": 0.93, "charge": -0.14, "angle_from_the_leaving_atom": 118}]}, {"point": "intermediate 1", "what": "an adduct", "molecules": "Ge₂SiH₈F⁻ + 6 H₂O", "free_energy_at_25_C_kJ_per_mol": {"ωB97M-V": 59.4, "PBE0-D3(BJ)": 59.0, "r²SCAN-D4": 57.8, "LC-ωPBE-D3(BJ)": 69.8, "ωB97M-V in C-PCM": 47.5}, "energy_without_thermal_terms_by_ωB97M-V_kJ_per_mol": -17.0, "centre": "Si2", "centre's_charge": 0.55, "centre's_neighbours": [{"atoms": "Si2–Ge3", "group": "GeH₃, which leaves", "length_ang": 2.393, "bond_order": 0.96, "charge": 0.18}, {"atoms": "Si2–Ge1", "group": "GeH₃", "length_ang": 2.514, "bond_order": 0.79, "charge": 0.03, "angle_from_the_leaving_atom": 93}, {"atoms": "Si2–F4", "group": "F", "length_ang": 1.928, "bond_order": 0.27, "charge": -0.65, "hydrogen_bonds_accepted": 2, "angle_from_the_leaving_atom": 90}, {"atoms": "Si2–H14", "group": "H", "length_ang": 1.484, "bond_order": 0.91, "charge": -0.16, "angle_from_the_leaving_atom": 122}, {"atoms": "Si2–H15", "group": "H", "length_ang": 1.487, "bond_order": 0.92, "charge": -0.16, "angle_from_the_leaving_atom": 119}]}, {"point": "held point 1", "what": "No lower saddle was found for this part, in which Si2–Ge3 breaks. In its place this is the structure relaxed with Si2–Ge3 held apart, from which DFT falls to the bonded side when it's let go.", "force_left_on_that_bond_eV_per_ang": 0.14, "free_energy_at_25_C_kJ_per_mol": {"ωB97M-V": 85.5, "PBE0-D3(BJ)": 94.7, "r²SCAN-D4": 89.9, "LC-ωPBE-D3(BJ)": 112.8, "ωB97M-V in C-PCM": 71.8}, "energy_without_thermal_terms_by_ωB97M-V_kJ_per_mol": 15.9, "centre": "Si2", "centre's_charge": 0.91, "centre's_neighbours": [{"atoms": "Si2–Ge3", "group": "GeH₃, which leaves", "length_ang": 3.905, "bond_order": 0.07, "charge": -0.41}, {"atoms": "Si2–Ge1", "group": "GeH₃", "length_ang": 2.39, "bond_order": 0.97, "charge": 0.18, "angle_from_the_leaving_atom": 71}, {"atoms": "Si2–F4", "group": "F", "length_ang": 1.653, "bond_order": 0.58, "charge": -0.59, "hydrogen_bonds_accepted": 0, "angle_from_the_leaving_atom": 172}, {"atoms": "Si2–H14", "group": "H", "length_ang": 1.475, "bond_order": 0.92, "charge": -0.16, "angle_from_the_leaving_atom": 83}, {"atoms": "Si2–H15", "group": "H", "length_ang": 1.48, "bond_order": 0.92, "charge": -0.15, "angle_from_the_leaving_atom": 69}]}, {"point": "intermediate 2", "what": "an intermediate with the bond broken and a new group on the centre", "molecules": "GeSiH₅F + GeH₃⁻ + 6 H₂O", "free_energy_at_25_C_kJ_per_mol": {"ωB97M-V": 83.1, "PBE0-D3(BJ)": 93.6, "r²SCAN-D4": 89.4, "LC-ωPBE-D3(BJ)": 110.7, "ωB97M-V in C-PCM": 66.5}, "energy_without_thermal_terms_by_ωB97M-V_kJ_per_mol": 12.0, "centre": "Si2", "centre's_charge": 0.93, "centre's_neighbours": [{"atoms": "Si2–Ge3", "group": "GeH₃, which leaves", "length_ang": 4.36, "bond_order": 0, "charge": -0.41}, {"atoms": "Si2–Ge1", "group": "GeH₃", "length_ang": 2.384, "bond_order": 0.97, "charge": 0.19, "angle_from_the_leaving_atom": 69}, {"atoms": "Si2–F4", "group": "F", "length_ang": 1.665, "bond_order": 0.55, "charge": -0.62, "hydrogen_bonds_accepted": 0, "angle_from_the_leaving_atom": 82}, {"atoms": "Si2–H14", "group": "H", "length_ang": 1.475, "bond_order": 0.92, "charge": -0.17, "angle_from_the_leaving_atom": 60}, {"atoms": "Si2–H15", "group": "H", "length_ang": 1.479, "bond_order": 0.92, "charge": -0.16, "angle_from_the_leaving_atom": 173}]}, {"point": "held point 2", "what": "No lower saddle was found for this part, in which Si2–O9 forms. In its place this is the structure relaxed with Si2–O9 held apart, from which DFT falls to the bonded side when it's let go.", "force_left_on_that_bond_eV_per_ang": 0.1, "free_energy_at_25_C_kJ_per_mol": {"ωB97M-V": 86.0, "PBE0-D3(BJ)": 94.4, "r²SCAN-D4": 90.1, "LC-ωPBE-D3(BJ)": 114.2, "ωB97M-V in C-PCM": 74.5}, "energy_without_thermal_terms_by_ωB97M-V_kJ_per_mol": 18.4, "centre": "Si2", "centre's_charge": 0.95, "centre's_neighbours": [{"atoms": "Si2–Ge3", "group": "GeH₃, which leaves", "length_ang": 6.378, "bond_order": 0, "charge": -0.4}, {"atoms": "Si2–Ge1", "group": "GeH₃", "length_ang": 2.391, "bond_order": 0.97, "charge": 0.19, "angle_from_the_leaving_atom": 33}, {"atoms": "Si2–F4", "group": "F", "length_ang": 1.645, "bond_order": 0.59, "charge": -0.6, "hydrogen_bonds_accepted": 0, "angle_from_the_leaving_atom": 138}, {"atoms": "Si2–O9", "group": "OH₂", "length_ang": 3.367, "bond_order": 0.03, "charge": -0.79, "hydrogen_bonds_accepted": 1, "angle_from_the_leaving_atom": 47}, {"atoms": "Si2–H14", "group": "H", "length_ang": 1.481, "bond_order": 0.92, "charge": -0.16, "angle_from_the_leaving_atom": 105}, {"atoms": "Si2–H15", "group": "H", "length_ang": 1.48, "bond_order": 0.92, "charge": -0.16, "angle_from_the_leaving_atom": 89}], "other_imaginary_modes_counted_as_real_per_cm": ["48i", "41i"]}, {"point": "intermediate 3", "what": "an intermediate with the bond broken and a new group on the centre", "molecules": "GeSiH₇OF + GeH₃⁻ + 5 H₂O", "free_energy_at_25_C_kJ_per_mol": {"ωB97M-V": 79.7, "PBE0-D3(BJ)": 87.6, "r²SCAN-D4": 84.0, "LC-ωPBE-D3(BJ)": 107.5, "ωB97M-V in C-PCM": 65.7}, "energy_without_thermal_terms_by_ωB97M-V_kJ_per_mol": 4.6, "centre": "Si2", "centre's_charge": 0.94, "centre's_neighbours": [{"atoms": "Si2–Ge3", "group": "GeH₃, which leaves", "length_ang": 6.016, "bond_order": 0, "charge": -0.39}, {"atoms": "Si2–Ge1", "group": "GeH₃", "length_ang": 2.39, "bond_order": 0.96, "charge": 0.18, "angle_from_the_leaving_atom": 46}, {"atoms": "Si2–F4", "group": "F", "length_ang": 1.695, "bond_order": 0.5, "charge": -0.65, "hydrogen_bonds_accepted": 0, "angle_from_the_leaving_atom": 146}, {"atoms": "Si2–O9", "group": "OH₂", "length_ang": 2.235, "bond_order": 0.24, "charge": -0.71, "hydrogen_bonds_accepted": 1, "angle_from_the_leaving_atom": 39}, {"atoms": "Si2–H14", "group": "H", "length_ang": 1.478, "bond_order": 0.91, "charge": -0.17, "angle_from_the_leaving_atom": 96}, {"atoms": "Si2–H15", "group": "H", "length_ang": 1.478, "bond_order": 0.91, "charge": -0.17, "angle_from_the_leaving_atom": 103}]}, {"point": "saddle 2", "what": "Between the two ends of its descents, H23 moves from O7 to Ge3.", "unstable_mode_per_cm": "1283i", "that_mode_mostly_changes": ["O7–H23", "Ge3–H23"], "free_energy_at_25_C_kJ_per_mol": {"ωB97M-V": 92.6, "PBE0-D3(BJ)": 98.4, "r²SCAN-D4": 86.2, "LC-ωPBE-D3(BJ)": 108.4, "ωB97M-V in C-PCM": 72.8}, "energy_without_thermal_terms_by_ωB97M-V_kJ_per_mol": 32.9, "centre": "Si2", "centre's_charge": 0.92, "centre's_neighbours": [{"atoms": "Si2–Ge3", "group": "GeH₃, which leaves", "length_ang": 4.295, "bond_order": 0, "charge": -0.13}, {"atoms": "Si2–Ge1", "group": "GeH₃", "length_ang": 2.402, "bond_order": 0.94, "charge": 0.14, "angle_from_the_leaving_atom": 70}, {"atoms": "Si2–F4", "group": "F", "length_ang": 1.8, "bond_order": 0.4, "charge": -0.65, "hydrogen_bonds_accepted": 1, "angle_from_the_leaving_atom": 142}, {"atoms": "Si2–O7", "group": "OH₂", "length_ang": 1.905, "bond_order": 0.42, "charge": -0.77, "hydrogen_bonds_accepted": 1, "angle_from_the_leaving_atom": 41}, {"atoms": "Si2–H14", "group": "H", "length_ang": 1.482, "bond_order": 0.91, "charge": -0.18, "angle_from_the_leaving_atom": 72}, {"atoms": "Si2–H15", "group": "H", "length_ang": 1.482, "bond_order": 0.91, "charge": -0.18, "angle_from_the_leaving_atom": 128}], "other_changing_bonds": [{"atoms": "Ge3–H23", "length_ang": 1.86, "bond_order": 0.54}, {"atoms": "O7–H23", "length_ang": 1.246, "bond_order": 0.39}], "other_imaginary_modes_counted_as_real_per_cm": ["17i"]}, {"point": "the products' complex", "molecules": "GeSiH₆OF⁻ + GeH₄ + 5 H₂O", "free_energy_at_25_C_kJ_per_mol": {"ωB97M-V": -6.0, "PBE0-D3(BJ)": 13.4, "r²SCAN-D4": 2.9, "LC-ωPBE-D3(BJ)": 5.9, "ωB97M-V in C-PCM": -11.9}, "energy_without_thermal_terms_by_ωB97M-V_kJ_per_mol": -77.7, "centre": "Si2", "centre's_charge": 0.95, "centre's_neighbours": [{"atoms": "Si2–Ge3", "group": "GeH₄, which leaves", "length_ang": 4.573, "bond_order": 0, "charge": 0.39}, {"atoms": "Si2–Ge1", "group": "GeH₃", "length_ang": 2.406, "bond_order": 0.93, "charge": 0.13}, {"atoms": "Si2–F4", "group": "F", "length_ang": 1.827, "bond_order": 0.38, "charge": -0.67, "hydrogen_bonds_accepted": 1}, {"atoms": "Si2–O7", "group": "OH", "length_ang": 1.829, "bond_order": 0.49, "charge": -0.87, "hydrogen_bonds_accepted": 2}, {"atoms": "Si2–H14", "group": "H", "length_ang": 1.489, "bond_order": 0.9, "charge": -0.19}, {"atoms": "Si2–H15", "group": "H", "length_ang": 1.482, "bond_order": 0.89, "charge": -0.2}]}], "barrier": {"at_25_C_kJ_per_mol": {"ωB97M-V": 92.6, "PBE0-D3(BJ)": 98.4, "r²SCAN-D4": 90.1, "LC-ωPBE-D3(BJ)": 114.2, "ωB97M-V in C-PCM": 74.5}, "range_over_the_methods_kJ_per_mol": 39.7, "that_range_as_percent_of_ωB97M-V's_barrier": 43, "by_ωB97M-V_it_runs": "from the separate reactants to saddle 2", "its_parts_by_ωB97M-V_kJ_per_mol": {"energy_in_a_vacuum": -43.9, "the_continuum": 76.8, "zero_point_energy": -2.2, "thermal_enthalpy": -4.1, "minus_T_times_entropy": 65.9}, "the_same_rise_by_the_structures'_B3LYP-D4_kJ_per_mol": 108.2}, "rates": [{"celsius": 25, "barrier_by_ωB97M-V_kJ_per_mol": 92.6, "log10_of_the_rate_per_second_with_1_mol_per_L_of_etchant": {"ωB97M-V": -3.4, "PBE0-D3(BJ)": -4.5, "r²SCAN-D4": -3.0, "LC-ωPBE-D3(BJ)": -7.2, "ωB97M-V in C-PCM": -0.3}, "log10_of_the_dilute_rate_constant_from_the_separate_reactants_by_ωB97M-V_L_per_mol_s": -3.4}, {"celsius": 80, "barrier_by_ωB97M-V_kJ_per_mol": 104.4, "log10_of_the_rate_per_second_with_1_mol_per_L_of_etchant": {"ωB97M-V": -2.6, "PBE0-D3(BJ)": -3.4, "r²SCAN-D4": -2.2, "LC-ωPBE-D3(BJ)": -5.8, "ωB97M-V in C-PCM": 0.1}}], "net_reaction": {"about": "That bond's reaction with the neutral reagent, between separate molecules in the continuum with no explicit water, each at 1 mol/L but for water, which is pure. Against eight measured equilibria, ωB97M-V's net reactions are 28 kJ/mol (109%) too favourable for the four in which HF replaces a borate's OH, and 6 (47%) off on average for the rest. Against the NBS tables (Wagman et al., J. Phys. Chem. Ref. Data 11, Suppl. 2, 1982), ωB97M-V in SMD hydrates a lone HF 14 kJ/mol (43%) too weakly, and a water 4 kJ/mol (16%) too strongly, which by itself makes the side with HF too high.", "smiles": "F + [GeH3][SiH2][GeH3] >> F[SiH2][GeH3] + [GeH4]", "free_energy_at_25_C_kJ_per_mol": {"ωB97M-V": -91.7, "PBE0-D3(BJ)": -72.5, "r²SCAN-D4": -87.4, "LC-ωPBE-D3(BJ)": -81.4, "CCSD(T)": -86.2, "ωB97M-V in C-PCM": -91.9}, "energy_without_thermal_terms_by_ωB97M-V_kJ_per_mol": -83.6}, "other_saddles_or_held_points": {"about": "These are the structures' own B3LYP-D4 energies, with no thermal terms, above the reactants' complex. None is on the paths above.", "list": [{"between": ["intermediate 3", "an intermediate with the bond broken and a new group on the centre"], "is_a_saddle": true, "energy_kJ_per_mol": 76.8, "changing_bonds_ang": ["O–H 1.14", "O–H 1.29"]}, {"between": ["the products' complex", "an intermediate with the bond broken and a new group on the centre"], "is_a_saddle": true, "energy_kJ_per_mol": 82.5, "changing_bonds_ang": ["Ge–H 1.93", "O–H 1.17"]}, {"between": ["the products' complex", "intermediate 2"], "is_a_saddle": true, "energy_kJ_per_mol": 93.3, "changing_bonds_ang": ["Ge–H 1.76", "O–H 1.36"]}]}, "starts_in_the_search": 9059, "series": ["Si–GeH₃, with H or GeH₃ on the centre, in which what changes is the number of GeH₃ groups on the centre", "Si(GeH₃)–GeH₃, with H or OH on the centre, in which what changes is the number of OH groups on the centre", "Si(GeH₃)–GeH₃, with H or F on the centre, in which what changes is the number of F groups on the centre", "MH₂ with two M′H₃ groups, one of which leaves, in which what changes is the elements M and M′", "SiH₂(GeH₃)–GeH₃ with each etchant"], "structures_ang": {"the separate cluster": ["Ge -1.961 -0.333 0.190", "Si 0.163 0.576 0.803", "Ge 1.845 -0.081 -0.761", "H -2.370 0.162 -1.212", "H -1.897 -1.874 0.157", "H -3.062 0.081 1.189", "H 0.534 0.108 2.167", "H 0.075 2.062 0.844", "H 1.973 -1.617 -0.805", "H 3.225 0.506 -0.394", "H 1.476 0.410 -2.177"], "the reactants' complex": ["Ge 0.548 -3.212 1.640", "Si -0.327 -1.028 2.061", "Ge -2.588 -0.915 1.300", "F -0.470 1.275 -1.530", "O 0.008 -1.278 -1.762", "O -1.296 2.727 0.479", "O 2.608 -1.209 -0.889", "O 2.116 1.576 -0.933", "O -0.795 2.382 -3.881", "O 1.366 2.967 1.387", "H 0.028 -4.217 2.689", "H 0.117 -3.712 0.246", "H 2.092 -3.218 1.691", "H -0.276 -0.745 3.521", "H 0.498 -0.010 1.366", "H -3.457 -1.945 2.053", "H -3.209 0.481 1.525", "H -2.665 -1.237 -0.206", "H -0.247 -0.321 -1.656", "H -0.659 -1.778 -1.270", "H -1.894 2.188 1.018", "H -1.039 2.143 -0.285", "H 1.660 -1.345 -1.137", "H 2.703 -1.615 -0.015", "H 2.409 0.643 -0.840", "H 1.166 1.494 -1.193", "H 0.097 2.554 -4.216", "H -0.654 1.964 -2.991", "H 0.403 2.930 1.193", "H 1.755 2.462 0.637"], "saddle 1": ["Ge -1.074 -1.126 2.894", "Si 0.773 -0.346 1.463", "Ge 0.606 1.972 2.009", "F 2.371 0.238 0.162", "O 2.799 -1.780 -1.463", "O -1.728 -1.787 -1.910", "O -2.743 0.286 -0.428", "O -1.223 2.412 -1.183", "O 1.195 1.440 -1.901", "O 0.672 -1.023 -3.108", "H -2.472 -0.577 2.464", "H -1.283 -2.673 2.918", "H -0.986 -0.740 4.402", "H 0.210 -0.855 0.193", "H 1.857 -1.133 2.099", "H -0.875 2.403 2.138", "H 1.250 2.217 3.396", "H 1.283 2.942 1.015", "H 2.672 -2.596 -0.956", "H 2.677 -1.045 -0.804", "H -1.539 -2.510 -1.293", "H -2.083 -1.057 -1.341", "H -2.179 1.076 -0.633", "H -2.629 0.127 0.523", "H -0.312 2.082 -1.414", "H -1.085 3.065 -0.481", "H 1.656 1.068 -1.108", "H 0.966 0.635 -2.423", "H 1.391 -1.408 -2.556", "H -0.167 -1.307 -2.674"], "intermediate 1": ["Ge -1.047 -1.084 2.901", "Si 0.861 -0.346 1.440", "Ge 0.583 1.957 2.024", "F 2.301 0.145 0.255", "O 2.815 -1.775 -1.561", "O -1.713 -1.769 -1.954", "O -2.715 0.247 -0.394", "O -1.239 2.407 -1.163", "O 1.207 1.472 -1.876", "O 0.664 -0.936 -3.139", "H -2.457 -0.595 2.410", "H -1.263 -2.632 3.009", "H -1.061 -0.638 4.402", "H 0.207 -0.934 0.244", "H 1.860 -1.159 2.183", "H -0.911 2.359 2.042", "H 1.101 2.187 3.467", "H 1.316 2.977 1.119", "H 2.724 -2.632 -1.118", "H 2.676 -1.105 -0.851", "H -1.512 -2.510 -1.363", "H -2.066 -1.060 -1.358", "H -2.168 1.047 -0.602", "H -2.568 0.069 0.550", "H -0.323 2.095 -1.390", "H -1.117 3.050 -0.448", "H 1.648 1.094 -1.084", "H 0.977 0.672 -2.409", "H 1.390 -1.358 -2.625", "H -0.169 -1.244 -2.710"], "held point 1": ["Ge 1.920 1.027 -1.832", "Si 0.014 1.856 -0.650", "Ge 3.017 1.634 1.836", "F -1.170 2.171 -1.761", "O -0.727 -1.320 -2.703", "O 0.758 -0.951 2.162", "O -1.771 -0.082 2.746", "O -2.712 -1.552 0.578", "O -3.050 -0.142 -1.810", "O -0.200 -2.242 -0.152", "H 2.263 -0.411 -1.410", "H 1.619 1.035 -3.348", "H 3.145 1.928 -1.587", "H -0.594 0.887 0.281", "H 0.252 3.155 0.017", "H 4.459 1.175 1.313", "H 3.480 1.839 3.357", "H 3.212 3.168 1.429", "H -0.846 -2.072 -3.303", "H -0.447 -1.718 -1.843", "H 1.340 -0.183 1.940", "H 0.557 -1.389 1.305", "H -2.033 -0.468 3.595", "H -0.831 -0.368 2.611", "H -2.901 -0.954 -0.182", "H -2.483 -0.969 1.340", "H -2.813 0.798 -1.762", "H -2.252 -0.565 -2.213", "H -1.141 -2.087 0.139", "H -0.065 -3.200 -0.091"], "intermediate 2": ["Ge 1.882 1.963 -1.516", "Si 2.521 -0.112 -0.532", "Ge 0.747 2.566 2.417", "F 3.913 0.233 0.315", "O -1.642 0.333 1.675", "O -3.219 -2.008 -1.453", "O -0.490 -2.165 1.889", "O -0.700 -2.987 -0.750", "O 0.387 -0.753 -1.802", "O -2.042 0.445 -1.075", "H 2.937 3.058 -1.246", "H 1.746 1.809 -3.047", "H 0.529 2.450 -0.966", "H 1.632 -0.644 0.518", "H 3.004 -1.145 -1.474", "H 0.691 4.056 1.835", "H 2.208 2.264 1.837", "H 1.275 3.013 3.864", "H -2.406 0.498 2.250", "H -0.961 1.021 1.945", "H -3.912 -2.142 -0.789", "H -2.898 -1.080 -1.307", "H 0.451 -1.991 2.043", "H -0.904 -1.268 1.855", "H -0.619 -2.750 0.205", "H -1.633 -2.765 -0.977", "H 0.550 -0.877 -2.749", "H 0.055 -1.633 -1.468", "H -1.937 0.468 -0.096", "H -1.164 0.144 -1.400"], "held point 2": ["Ge 2.301 0.346 2.320", "Si 3.881 -0.092 0.580", "Ge -2.272 0.381 2.191", "F 5.317 -0.451 1.298", "O -1.016 2.073 -0.433", "O -2.543 -1.656 -0.803", "O 0.070 -0.111 -3.709", "O 0.048 -1.856 0.131", "O 1.059 0.337 -1.206", "O -2.320 0.572 -2.415", "H 1.569 -0.946 2.724", "H 3.054 0.890 3.552", "H 1.265 1.390 1.872", "H 4.154 1.085 -0.277", "H 3.553 -1.272 -0.251", "H -1.313 -0.815 2.659", "H -3.424 -0.612 1.657", "H -2.951 0.570 3.629", "H -1.390 1.711 0.419", "H -1.006 3.037 -0.324", "H -2.970 -1.333 0.012", "H -2.507 -0.861 -1.394", "H 0.513 0.009 -2.829", "H 0.136 -1.059 -3.897", "H -0.033 -1.591 1.062", "H -0.882 -1.830 -0.208", "H 0.439 1.039 -0.909", "H 0.754 -0.462 -0.713", "H -1.931 1.194 -1.760", "H -1.552 0.313 -2.975"], "intermediate 3": ["Ge 2.326 0.324 2.223", "Si 3.243 0.225 0.019", "Ge -2.375 0.375 2.164", "F 4.890 0.389 0.388", "O -0.707 1.980 -0.251", "O -2.673 -1.483 -1.023", "O 0.634 -0.231 -3.357", "O -0.319 -2.058 0.285", "O 1.120 0.001 -0.643", "O -1.866 0.716 -2.482", "H 1.576 -0.979 2.571", "H 3.419 0.533 3.297", "H 1.312 1.481 2.355", "H 3.110 1.415 -0.847", "H 3.315 -1.093 -0.646", "H -1.510 -0.901 2.618", "H -3.543 -0.522 1.511", "H -3.121 0.522 3.572", "H -1.222 1.670 0.548", "H -0.462 2.901 -0.067", "H -3.126 -1.124 -0.238", "H -2.431 -0.685 -1.559", "H 0.911 -0.208 -2.410", "H 0.635 -1.171 -3.594", "H -0.556 -1.796 1.194", "H -1.160 -1.921 -0.220", "H 0.530 0.778 -0.469", "H 0.622 -0.786 -0.277", "H -1.525 1.277 -1.752", "H -1.049 0.370 -2.907"], "saddle 2": ["Ge 0.822 2.051 1.107", "Si 1.244 0.489 -0.668", "Ge 1.880 -1.377 3.148", "F 1.849 1.822 -1.715", "O -0.430 3.119 -2.462", "O -2.115 -0.529 0.377", "O 0.575 -0.970 0.359", "O 0.267 -3.211 -1.195", "O -2.318 2.048 -0.712", "O -2.398 -2.565 -1.506", "H 2.067 2.184 2.023", "H 0.512 3.482 0.605", "H -0.342 1.635 2.037", "H 2.562 -0.187 -0.708", "H 0.219 0.164 -1.688", "H 2.050 -2.833 3.734", "H 3.357 -0.851 3.330", "H 1.199 -0.675 4.386", "H 0.443 2.708 -2.273", "H -0.630 2.868 -3.376", "H -2.183 0.356 -0.050", "H -2.314 -1.184 -0.331", "H 1.086 -1.151 1.481", "H -0.405 -0.851 0.501", "H 0.474 -2.455 -0.590", "H 0.410 -4.008 -0.663", "H -2.270 2.636 0.058", "H -1.636 2.400 -1.333", "H -2.520 -2.259 -2.417", "H -1.454 -2.856 -1.458"], "the products' complex": ["Ge 1.276 1.096 2.958", "Si 1.548 -0.480 1.160", "Ge 0.283 -0.429 -3.235", "F 3.005 0.458 0.578", "O -1.086 -2.881 -0.326", "O -2.009 0.418 1.053", "O 0.011 -1.365 1.607", "O -0.793 2.349 -0.489", "O 1.974 2.866 -0.308", "O -3.198 -1.228 -0.897", "H 0.175 2.147 2.668", "H 0.827 0.396 4.270", "H 2.548 1.907 3.319", "H 2.427 -1.657 1.403", "H 0.954 -0.261 -0.180", "H 1.403 0.575 -2.914", "H 0.661 -1.818 -2.691", "H 0.095 -0.518 -4.762", "H -0.466 -2.832 -1.071", "H -0.650 -2.357 0.401", "H -0.873 1.982 -1.382", "H -2.526 -0.081 0.381", "H 0.001 -1.768 2.489", "H -1.313 -0.226 1.332", "H -1.201 1.656 0.093", "H -1.032 0.040 -2.591", "H 1.013 2.658 -0.333", "H 2.401 2.033 -0.024", "H -3.002 -0.808 -1.748", "H -2.454 -1.868 -0.759"]}, "run_times": ["search by a learned potential (OrbMol-v2) plus a model of solvation (30 atoms): 1,060 s on 32 vCPUs (Intel Xeon).", "convergence of saddles, with the descents to their ends, by B3LYP-D4 in C-PCM water, in PySCF, 8 runs (30 atoms): 316 to 1,451 s each on 16 vCPUs (AMD EPYC, Intel Xeon).", "relaxation of the lowest candidates by B3LYP-D4 in C-PCM water, in PySCF, 5 runs (30 atoms): 443 to 696 s each on 16 vCPUs (AMD EPYC, Intel Xeon).", "vibrations by B3LYP-D4 in C-PCM water, in PySCF, 9 runs (30 atoms): 738 to 1,213 s each on 32 vCPUs (AMD EPYC, Intel Xeon).", "def2-TZVPD single points in PySCF, in four functionals in SMD water, and in ωB97M-V also in C-PCM and a vacuum, 13 runs (30 atoms): 553 to 957 s each on 8 vCPUs (AMD EPYC, Intel Xeon).", "search by a learned potential (OrbMol-v2) plus a model of solvation, 2 runs (11 to 19 atoms): 15 to 645 s each on 16 vCPUs (AMD EPYC, Intel Xeon).", "relaxation of the lowest candidates by B3LYP-D4 in C-PCM water, in PySCF, 5 runs (2 to 19 atoms): 12 to 289 s each on 4 vCPUs (AMD EPYC).", "vibrations by B3LYP-D4 in C-PCM water, in PySCF, 4 runs (2 to 11 atoms): 7 to 201 s each on 4 vCPUs (AMD EPYC).", "vibrations by B3LYP-D4 in C-PCM water, in PySCF (19 atoms): 385 s on 16 vCPUs (AMD EPYC).", "search by a learned potential (OrbMol-v2) plus a model of solvation, 3 runs (2 to 8 atoms): 11 to 27 s each on 4 vCPUs (AMD EPYC).", "def2-TZVPD single points in PySCF, in four functionals in SMD water, and in ωB97M-V also in C-PCM and a vacuum, 5 runs (2 to 19 atoms): 11 to 246 s each on 4 vCPUs (AMD EPYC, Intel Xeon)."]}